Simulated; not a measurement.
{"formula": "YFeNi", "space_group": "Imma", "property": "relaxed structure and formation energy", "method": {"name": "r²SCAN", "program": "dft", "known_error": "On magnetic metals in our tests, it missed measured formation enthalpies by 0.08 eV per atom and volumes by 2% on average. Its competing phases and elements may have used any of our builds. Put on one zero, their energies agreed within 0.13 meV per atom in nine of ten, but about one magnetic run in fifty ended in another state."}, "notes": ["A learned potential took the relaxation's first steps, and DFT finished it. No distortion of lower symmetry was looked for, except any that an order of spins or orbitals brings, so the crystal may be unstable against one.", "The hull is built from a list of measured and predicted phases of these elements, in the same method. Most of those were relaxed by a learned potential and then loosely by DFT, which in a few left the potential's cell as it was.", "In our tests the cohesive energies of 22 transition metals missed by 0.4 eV per atom on average, and a compound carries its elements' errors in proportion.", "The states at the Fermi level are averaged over about 0.1 eV.", "Our list of phases has no other structure of this formula, so none was compared.", "The relaxed crystal is itself among the listed phases, one from the Materials Project.", "r²SCAN puts the magnetic metals Cr, Fe and Co too low in energy beside many of their compounds, so one that has been made can seem unstable, most of all where that element is among its competing phases. In our tests, the formation energies of CoSb, Co₂P, Zr₂Co, HfCo₂, FeGe, FeSi and Cr₃Si lay about 0.1 to 0.2 eV per atom above measured ones, but those of Pt's alloys with Cr or Fe (CrPt₃, FePt, FePt₃ and Fe₃Pt) lay about as far below.", "r²SCAN can give a metal moments that are too large, or that the real one lacks, and can choose the wrong order."], "structure": {"cell": {"a": 4.973, "b": 5.295, "c": 7.33}, "sites": [["Y", "4e", 0, 0.25, 0.6219], ["Fe", "4c", 0.25, 0.25, 0.25], ["Ni", "4a", 0, 0, 0]], "relaxed_in": "r²SCAN", "before_relaxation": {"source": "a calculated one from the Alexandria database", "space_group": "Imma", "cell": {"a": 4.986, "b": 5.222, "c": 7.362}, "sites": [["Y", "4e", 0, 0.25, 0.6218], ["Fe", "4c", 0.25, 0.25, 0.25], ["Ni", "4a", 0, 0, 0]]}}, "values": {"formation_energy_eV_per_atom": -0.15, "energy_above_hull_meV_per_atom": 99, "cohesive_energy_eV_per_atom": 4.63, "band_gap_eV": 0.0, "states_at_fermi_level_per_eV_per_atom": 0.73, "unenhanced_sommerfeld_coefficient_mJ_per_K2_per_mol_of_atoms": 1.72, "density_g_per_cm3": 7.0, "volume_Å3_per_atom": 16.09, "magnetic_order": "ferromagnetic", "kind_of_order_is_decided_in_this_method": true, "net_moment_μB_per_formula_unit": 2.34, "dimensions_of_bonding": 3, "is_polar": false, "nearest_neighbours_Å": {"Fe–Fe": 2.49, "Fe–Ni": 2.58, "Y–Ni": 2.96}, "neighbours": {"Y": "6 Ni (4 at 2.96 and 2 at 3.07 Å), 6 Fe (2 at 3.00 and 4 at 3.07 Å) and 4 Y (2 at 3.12 and 2 at 3.19 Å)", "Fe": "2 Fe at 2.49 Å, 4 Ni at 2.58 Å and 6 Y (2 at 3.00 and 4 at 3.07 Å) [icosahedron]", "Ni": "4 Fe at 2.58 Å, 2 Ni at 2.65 Å and 6 Y (4 at 2.96 and 2 at 3.07 Å) [icosahedron]"}, "lowest_mixture_of_other_formulas": [{"formula": "YNi", "space_group": "Pnma", "share_of_atoms": 0.667, "formation_energy_eV_per_atom": -0.374, "structure_is_from": "the Materials Project"}, {"formula": "Fe", "share_of_atoms": 0.333}], "energy_above_that_mixture_meV_per_atom": 99}, "notes_on_the_results": {"notes": ["The formation energy is relative to hcp Y (ferromagnetic in r²SCAN, unlike the real metal; the moments lower that metal by about 40 meV per Y atom), ferromagnetic bcc Fe and ferromagnetic fcc Ni."]}, "run_times": {"relaxation_and_ground_state": ["The learned potential PET-OMat, first guess at the structure, which DFT may not use (6 atoms): 7 s on 4 vCPUs (Intel Xeon).", "r²SCAN single point, 9 runs: from 5 s (6 atoms, 5×5×5 k-mesh, spin-polarised) to 52 s (12 atoms, 192 k-points, spin-polarised, light settings) on 4 vCPUs, summing to 3.0 min.", "r²SCAN single point, 10 runs (spin-polarised): from 9 s (12 atoms, 192 k-points, light settings) to 2.5 min (24 atoms, 256 k-points) on 16 vCPUs, summing to 5.2 min.", "r²SCAN relaxation, 4 runs (spin-polarised): from 17 s (6 atoms, 432 k-points, 6 steps) to 70 s (24 atoms, 96 k-points, 5 steps) on 16 vCPUs (Intel Xeon), summing to 2.9 min.", "r²SCAN single point with band energies (6 atoms, 1,024 k-points, bands at 371 k-points, spin-polarised): 31 s on 16 vCPUs (Intel Xeon).", "Together these used 2.5 vCPU-hours."]}}